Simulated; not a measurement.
{"formula": "Sr6PtBi2", "space_group": "P-62m", "property": "magnetic moments under pressure", "method": {"name": "r²SCAN+rVV10, from cells of slightly less and more volume with the shape and atoms relaxed, at 0 K", "program": "dft", "known_error": "In our tests of r²SCAN on three strongly magnetic metals, the net moment's fall with pressure was within 12% of the measured one in two of them, but three times too small in YFe₂, and in 29 crystals whose d ln m/d ln V was 1 or more, another meta-GGA found no magnetic order in half, and typically differed by a factor of two in the rest."}, "notes": ["The values leave out spin–orbit coupling."], "caution": "The crystal's structure or ground state is in some doubt; see the notes after the results.", "values": {"log_moment_slope_with_log_volume": 0.81, "hydrostatic_bulk_modulus_GPa": 32.4}, "structure": {"cell": {"a": 8.831, "c": 4.783}, "sites": [["Sr", "3f", 0.4048, 0, 0], ["Sr", "3g", 0.7577, 0, 0.5], ["Pt", "1a", 0, 0, 0], ["Bi", "2d", "1/3", "2/3", 0.5]], "relaxed_in": "r²SCAN+rVV10", "starting_structure": "a calculated one from the Alexandria database"}, "ground_state": {"method": "r²SCAN+rVV10", "program": "dft", "energy_above_hull_meV_per_atom": 80, "magnetic_order": "ferromagnetic", "kind_of_order_is_decided_in_this_method": false}, "notes_on_the_results": {"notes": ["With 2% less and more volume (steps of 0.02 in ln V), and the shape and atoms relaxed, in the same magnetic order, the pressure changes by +0.67 and −0.62 GPa, which is a bulk modulus of 32.4 GPa. Each 1% of volume changes a by 0.34% and c by 0.32%.", "The integral of the spin density's size, which is 0.12 μB per atom, changes by −1.49% when squeezed and by +1.75% when stretched, so d ln m/d ln V is 0.81. The net moment changes by −0.003 and +0.005 μB per formula unit.", "The remaining notes are on the crystal's structure and ground state.", "The magnetic order is undecided, since a rougher run with opposed spins, which are slight within the atomic spheres, ended near or below parallel spins and wasn't followed up. DFT often gives a metal weak moments that the real one lacks, so this one's may not be real."]}, "run_times": {"this_property": ["r²SCAN+rVV10 relaxation in a fixed cell, 5 runs (9 atoms, 396 k-points, spin-polarised): from 48 s (1 step) to 76 s (3 steps) on 16 vCPUs (Intel Xeon), summing to 4.6 min."]}}